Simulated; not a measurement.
{"formula": "Mg2HgS3", "space_group": "Fdd2", "property": "relaxed structure and formation energy", "method": {"name": "r²SCAN", "program": "dft", "known_error": "On compounds other than oxides and halides in our tests, it missed measured formation enthalpies by 0.06 eV per atom and volumes by 1.6% on average. Its competing phases and elements may have used one too. Put on one zero, their energies agreed within 0.13 meV per atom in nine of ten, but about one magnetic run in fifty ended in another state."}, "notes": ["A learned potential took the relaxation's first steps, and DFT finished it. No distortion of lower symmetry was looked for, except any that an order of spins or orbitals brings, so the crystal may be unstable against one.", "The values with spin–orbit coupling rest on a further run, with no atom moved. All the others leave it out.", "The hull is built from a list of measured and predicted phases of these elements, in the same method. Most of those were relaxed by a learned potential and then loosely by DFT, which in a few left the potential's cell as it was.", "A label such as Mg1 counts that element's sites, in the structure's order.", "The formation energy is relative to hcp Mg, solid Hg and orthorhombic S₈.", "Our list of phases has no other structure of this formula, so none was compared.", "The gap in r²SCAN is typically 20 to 30% too narrow, by our tests."], "structure": {"cell": {"a": 8.116, "b": 24.353, "c": 11.504}, "sites": [["Mg", "8a", 0, 0, 0], ["Mg", "8a", 0, 0, 0.4986], ["Mg", "16b", 0.0015, 0.1657, 0.4978], ["Hg", "16b", 0.0004, 0.3312, 0.4989], ["S", "16b", 0, 0.2455, 0.3684], ["S", "16b", 0.0102, 0.0811, 0.875], ["S", "16b", 0.0092, 0.4173, 0.8775]], "relaxed_in": "r²SCAN", "before_relaxation": {"source": "a calculated one from the Alexandria database", "space_group": "Fdd2", "cell": {"a": 8.169, "b": 24.54, "c": 11.61}, "sites": [["Mg", "8a", 0, 0, 0], ["Mg", "8a", 0, 0, 0.4985], ["Mg", "16b", 0.001, 0.1658, 0.4978], ["Hg", "16b", 0.0012, 0.331, 0.4988], ["S", "16b", 0, 0.2452, 0.3681], ["S", "16b", 0.0103, 0.0809, 0.8753], ["S", "16b", 0.0104, 0.4173, 0.8781]]}}, "values": {"formation_energy_eV_per_atom": -1.164, "energy_above_hull_meV_per_atom": 34, "cohesive_energy_eV_per_atom": 3.29, "band_gap_eV": 2.2, "gap_is_direct": true, "least_direct_gap_eV": 2.2, "density_g_per_cm3": 4.04, "volume_Å3_per_atom": 23.69, "magnetic_order": "none", "formation_energy_with_spin_orbit_eV_per_atom": -1.169, "band_gap_with_spin_orbit_eV": 2.19, "least_direct_gap_with_spin_orbit_eV": 2.19, "dimensions_of_bonding": 3, "is_polar": true, "nearest_neighbours_Å": {"Mg–S": 2.44, "Hg–S": 2.56}, "neighbours": {"Mg1, Mg2 and Mg3": "4 S at 2.44 to 2.46 Å [MgS₄ tetrahedron, angles 106 to 113°]", "Hg": "4 S (1 at 2.56 and 3 at 2.57 Å) [HgS₄ tetrahedron]", "S1 and S3": "3 Mg at 2.45 to 2.46 Å and 1 Hg at 2.57 Å", "S2": "2 Mg at 2.44 and 2.45 Å and 2 Hg at 2.56 and 2.57 Å"}, "lowest_mixture_of_other_formulas": [{"formula": "MgS", "space_group": "Fm-3m", "share_of_atoms": 0.667, "formation_energy_eV_per_atom": -1.677, "structure_is_from": "the Materials Project"}, {"formula": "HgS", "space_group": "P3_221", "share_of_atoms": 0.333, "formation_energy_eV_per_atom": -0.24, "structure_is_from": "the Materials Project"}], "energy_above_that_mixture_meV_per_atom": 34}, "notes_on_the_results": {"notes": ["Through its 4 S, Mg1 shares corners with 6 Mg (Mg–S–Mg 112 to 114°) and 6 Hg. Through its 4 S, Mg2 shares corners with 8 Mg (Mg–S–Mg 111 to 113°) and 4 Hg. Through its 4 S, Mg3 shares corners with 7 Mg (Mg–S–Mg 111 to 114°) and 5 Hg. Through its 4 S, Hg shares corners with 10 Mg and 2 Hg (Hg–S–Hg 107°).", "The relaxed crystal is itself among the listed phases, one from Alexandria.", "No moments survive from a start with parallel spins.", "The band gap is direct, at Γ."]}, "run_times": {"relaxation_and_ground_state": ["The learned potential PET-MAD, first guess at the structure, which DFT may not use (24 atoms): 18 s on 4 vCPUs (Intel Xeon).", "r²SCAN single point, 3 runs (24 atoms): from 23 s (15 k-points) to 57 s (96 k-points) on 4 vCPUs, summing to 2.0 min.", "r²SCAN relaxation (24 atoms, 25 k-points, 4 steps): 34 s on 4 vCPUs (Intel Xeon 6975P-C).", "r²SCAN single point with band energies, 2 runs (24 atoms, 25 k-points): 44 s (bands at 33 k-points) and 61 s (bands at 4 k-points) on 4 vCPUs.", "r²SCAN+SOC single point with band energies (24 atoms, 15 k-points, bands at 7 k-points): 53 s on 16 vCPUs (Intel Xeon).", "Together these used 33 vCPU-minutes."]}}